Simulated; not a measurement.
{"formula": "YScZn2", "space_group": "P4/mmm", "property": "Bader charges", "method": {"name": "r²SCAN, with Bader's analysis of the density", "program": "our DFT code", "known_error": "In our tests on over 100 crystals, our DFT code's and VASP's mean charges of an element differed by 0.01 e in the median, and by about 0.3 e at most, in perchlorates, where our DFT code's match a calculation with all the electrons."}, "notes": ["A Bader charge is not an oxidation state: in a salt it's usually smaller, and in an alloy it also counts how the atoms share the space.", "Our own script averages the atoms' charges, and gives any maximum of the density on a bond between two like atoms of a non-metal or metalloid to those atoms.", "Electrons between the atoms, as in an electride, count as an atom's unless the density has a maximum there."], "caution": "The crystal's structure or ground state is in some doubt; see the notes after the results.", "values": {"mean_charges_e": {"Y": 1.47, "Sc": 1.44, "Zn": -1.46}, "mean_basin_volumes_Å3": {"Y": 16.6, "Sc": 13.3, "Zn": 26.3}}, "structure": {"cell": {"a": 4.87, "c": 3.48}, "sites": [["Y", "1a", 0, 0, 0], ["Sc", "1c", 0.5, 0.5, 0], ["Zn", "2e", 0, 0.5, 0.5]], "relaxed_in": "r²SCAN", "starting_structure": "a calculated one from the Alexandria database"}, "ground_state": {"method": "r²SCAN", "program": "our DFT code", "energy_above_hull_meV_per_atom": 36, "magnetic_order": "none"}, "notes_on_the_results": {"notes": ["The remaining notes are on the crystal's structure and ground state.", "Another structure of this formula, one from the Materials Project in space group Fm-3m, lies 21 meV per atom below the crystal."]}, "run_times": {"this_property": ["Our DFT code, r²SCAN single point with Bader charges (4 atoms, 2,560 k-points): 27 s on 4 vCPUs (Intel Xeon)."]}}